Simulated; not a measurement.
{"formula": "MnCu3Zn6", "space_group": "P2_1/m", "property": "relaxed structure and formation energy", "method": {"name": "r²SCAN", "program": "dft", "known_error": "On magnetic metals in our tests, it missed measured formation enthalpies by 0.08 eV per atom and volumes by 2% on average. Its competing phases and elements may have used any of our builds. Put on one zero, their energies agreed within 0.13 meV per atom in nine of ten, but about one magnetic run in fifty ended in another state."}, "notes": ["A learned potential took the relaxation's first steps, and DFT finished it. No distortion of lower symmetry was looked for, except any that an order of spins or orbitals brings, so the crystal may be unstable against one.", "The hull is built from a list of measured and predicted phases of these elements, in the same method. Most of those were relaxed by a learned potential and then loosely by DFT, which in a few left the potential's cell as it was.", "In our tests the cohesive energies of 22 transition metals missed by 0.4 eV per atom on average, and a compound carries its elements' errors in proportion.", "The states at the Fermi level are averaged over about 0.1 eV.", "A label such as Cu1 counts that element's sites, in the structure's order.", "The formation energy is relative to antiferromagnetic δ-Mn (lower in r²SCAN than its usual form), fcc Cu and hcp Zn.", "Our list of phases has no other structure of this formula, so none was compared.", "r²SCAN can give a metal moments that are too large, or that the real one lacks, and can choose the wrong order."], "structure": {"cell": {"a": 7.057, "b": 4.262, "c": 9.287, "beta": 110.61}, "sites": [["Mn", "2e", 0.1015, 0.25, 0.068], ["Cu", "2e", 0.2989, 0.25, 0.868], ["Cu", "2e", 0.7033, 0.25, 0.4648], ["Cu", "2e", 0.9028, 0.25, 0.2682], ["Zn", "2e", 0.1044, 0.25, 0.5697], ["Zn", "2e", 0.3003, 0.25, 0.3721], ["Zn", "2e", 0.5028, 0.25, 0.6683], ["Zn", "2e", 0.5113, 0.25, 0.1708], ["Zn", "2e", 0.6963, 0.25, 0.9732], ["Zn", "2e", 0.9084, 0.25, 0.7622]], "relaxed_in": "r²SCAN", "before_relaxation": {"source": "a calculated one from the Alexandria database", "space_group": "P2_1/m", "cell": {"a": 7.177, "b": 4.312, "c": 9.403, "beta": 111.08}, "sites": [["Mn", "2e", 0.111, 0.25, 0.0721], ["Cu", "2e", 0.3018, 0.25, 0.8717], ["Cu", "2e", 0.7085, 0.25, 0.4662], ["Cu", "2e", 0.906, 0.25, 0.2666], ["Zn", "2e", 0.1055, 0.25, 0.5713], ["Zn", "2e", 0.3022, 0.25, 0.3721], ["Zn", "2e", 0.5016, 0.25, 0.6683], ["Zn", "2e", 0.5129, 0.25, 0.171], ["Zn", "2e", 0.7069, 0.25, 0.974], ["Zn", "2e", 0.9122, 0.25, 0.7707]]}}, "values": {"formation_energy_eV_per_atom": -0.086, "energy_above_hull_meV_per_atom": 37, "cohesive_energy_eV_per_atom": 2.46, "band_gap_eV": 0.0, "states_at_fermi_level_per_eV_per_atom": 0.27, "unenhanced_sommerfeld_coefficient_mJ_per_K2_per_mol_of_atoms": 0.64, "density_g_per_cm3": 8.1, "volume_Å3_per_atom": 13.07, "magnetic_order": "antiferromagnetic", "kind_of_order_is_decided_in_this_method": true, "net_moment_μB_per_formula_unit": 0.0, "dimensions_of_bonding": 3, "is_polar": false, "nearest_neighbours_Å": {"Cu–Zn": 2.58, "Zn–Zn": 2.6, "Mn–Mn": 2.63}, "neighbours": {"Mn": "2 Mn at 2.63 Å, 8 Zn (5 at 2.67, 2 at 2.68 and 1 at 2.71 Å) and 2 Cu at 2.69 Å [anticuboctahedron]", "Cu1": "9 Zn at 2.58 to 2.72 Å, 2 Cu at 2.63 Å and 1 Mn at 2.69 Å [anticuboctahedron]", "Cu2": "11 Zn at 2.59 to 2.73 Å and 1 Cu at 2.67 Å [anticuboctahedron]", "Cu3": "8 Zn at 2.58 to 2.66 Å, 3 Cu (2 at 2.63 and 1 at 2.67 Å) and 1 Mn at 2.69 Å [anticuboctahedron]", "Zn1": "7 Cu at 2.61 to 2.66 Å and 5 Zn at 2.62 to 2.66 Å [anticuboctahedron]", "Zn2": "7 Zn at 2.62 to 2.77 Å, 4 Cu (2 at 2.62, 1 at 2.63 and 1 at 2.67 Å) and 1 Mn at 2.67 Å [anticuboctahedron]", "Zn3": "8 Zn at 2.62 to 2.68 Å and 4 Cu (2 at 2.63, 1 at 2.72 and 1 at 2.73 Å) [anticuboctahedron]", "Zn4": "5 Cu (2 at 2.59, 2 at 2.61 and 1 at 2.68 Å), 6 Zn at 2.60 to 2.77 Å and 1 Mn at 2.71 Å [anticuboctahedron]", "Zn5 and Zn6": "4 Cu at 2.58 to 2.63 Å, 5 Zn at 2.60 to 2.85 Å and 3 Mn at 2.67 to 2.68 Å [anticuboctahedron]"}, "lowest_mixture_of_other_formulas": [{"formula": "Cu5Zn8", "space_group": "I-43m", "share_of_atoms": 0.78, "formation_energy_eV_per_atom": -0.126, "structure_is_from": "the Materials Project"}, {"formula": "MnZn", "space_group": "Pm-3m", "share_of_atoms": 0.16, "formation_energy_eV_per_atom": -0.111, "structure_is_from": "the Materials Project"}, {"formula": "MnZn2", "space_group": "P6_3/mmc", "share_of_atoms": 0.06, "formation_energy_eV_per_atom": -0.105, "structure_is_by_analogy": true}], "energy_above_that_mixture_meV_per_atom": 37}, "run_times": {"relaxation_and_ground_state": ["The learned potential PET-OMat, first guess at the structure, which DFT may not use (20 atoms): 9 s on 4 vCPUs (AMD EPYC).", "r²SCAN single point (20 atoms, 36 k-points, spin-polarised): 52 s on 4 vCPUs (Intel Xeon).", "r²SCAN single point, 15 runs (spin-polarised): from 16 s (40 atoms, 60 k-points, light settings) to 2.5 min (40 atoms, 168 k-points) on 16 vCPUs, summing to 12 min.", "r²SCAN relaxation, 5 runs (spin-polarised): from 34 s (40 atoms, 72 k-points, 6 steps) to 2.1 min (40 atoms, 168 k-points, 4 steps) on 16 vCPUs, summing to 7.3 min.", "r²SCAN single point with band energies (40 atoms, 168 k-points, bands at 162 k-points, spin-polarised): 1.9 min on 16 vCPUs (AMD EPYC).", "Together these used 5.6 vCPU-hours."]}}